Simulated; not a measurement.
{"formula": "CaTiO(PO4)", "space_group": "C2/c", "property": "band gap", "method": {"name": "HSE06, without phonons or spin–orbit coupling", "program": "dft", "known_error": "In our tests on seven magnetic oxides of Ti or V, HSE06's gap was 0.9 to 2.2 eV wider than the measured one."}, "notes": ["Whether the gap is direct is judged in the zone of the magnetic cell, which is twice as large as the crystal's primitive cell and folds its bands.", "Excitations within a partly filled d shell can absorb light far below this gap.", "The remaining notes are on the crystal's structure and ground state.", "r²SCAN+U can choose the wrong magnetic order, or give one to a crystal that really has none.", "A U can give moments to a compound with one d electron that really has none, as it does the metal SrVO₃, and VO₂, whose ions really pair."], "caution": "The crystal's structure or ground state is in some doubt; see the notes after the results.", "structure": {"cell": {"a": 6.624, "b": 8.836, "c": 6.95, "beta": 112.17}, "sites": [["Ca", "4e", 0, 0.3327, 0.25], ["Ti", "4a", 0, 0, 0], ["P", "4e", 0, 0.678, 0.25], ["O", "4e", 0, 0.0814, 0.25], ["O", "8f", 0.1108, 0.2215, 0.6357], ["O", "8f", 0.1644, 0.4269, 0.9115]], "relaxed_in": "r²SCAN+U (U = 1.4 eV on Ti)", "starting_structure": "a calculated one from the Alexandria database"}, "values": {"band_gap_eV": 2.98, "gap_type": "direct", "least_direct_gap_eV": 2.98, "sizes_of_the_largest_moments_within_atomic_spheres_μB": {"Ti": 0.67}}, "ground_state": {"method": "r²SCAN+U", "program": "dft", "energy_above_hull_meV_per_atom": 2, "band_gap_eV": 2.0, "magnetic_order": "antiferromagnetic", "kind_of_order_is_decided_in_this_method": false}, "notes_on_the_results": {"notes": ["The remaining notes are on the crystal's structure and ground state.", "The magnetic order is undecided, since the lowest states are too close to rank with confidence.", "The gap depends on the order: in r²SCAN+U and on the same k-points, another state, with a net moment of 1.0 μB per formula unit, has a gap that is 0.15 eV narrower."]}, "run_times": {"this_property": ["HSE06 single point with band energies (32 atoms, 24 k-points, bands at 4 k-points, spin-polarised): 64 s on 16 vCPUs (AMD EPYC)."]}}